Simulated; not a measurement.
{"formula": "ReB4", "space_group": "P6_3/mmc", "property": "the elastic constants, and the bulk, shear and Young's moduli", "method": {"name": "small strains, starting from the crystal as relaxed in rev-vdW-DF2", "program": "VASP 6.6.1", "run_in": "rev-vdW-DF2", "as_run": ["VASP strained the relaxed crystal, in rev-vdW-DF2."], "by_quantity": ["bulk modulus: rev-vdW-DF2, Hill's mean"], "in_general": "The cell is strained slightly along each independent direction, its atoms are relaxed, and the elastic constants are read from the stresses, in the ground state's own method and magnetic order. The moduli are Hill's means for a dense polycrystal at 0 K. They say how a perfect crystal gives at first, and nothing of when it yields or breaks. Our DFT code, VASP or ABINIT gives the forces and stresses, and our own scripts fit the constants to them. Outside our DFT code they also relax the atoms, and they correct VASP's stress for its cutoff."}, "notes": ["VASP strained the relaxed crystal, in rev-vdW-DF2."], "values": {"bulk_modulus_in_GPa": 313, "shear_modulus_in_GPa": 221, "Young's_modulus_in_GPa": 536}, "structure": {"cell": {"a": 2.93, "c": 10.823}, "sites": [["Re", "2c", "1/3", "2/3", 0.25], ["B", "4f", "1/3", "2/3", 0.0419], ["B", "4f", "1/3", "2/3", 0.6152]], "relaxed_in": "rev-vdW-DF2", "starting_structure": "a guess, made by putting its elements into the structure of WB4 from the Open Quantum Materials Database"}, "notes_on_the_results": {"notes": ["Elastic constants in GPa (atoms relaxed under strains of about 2%, x along a and y in the plane of a and b): C₁₁ = 571, C₁₂ = 129, C₁₃ = 123, C₃₃ = 1005, C₄₄ = 170.", "A polycrystal, by Hill's mean: bulk modulus 313 GPa, shear modulus 221 GPa, Young's modulus 536 GPa, Poisson's ratio 0.21."]}, "run_times": {"this_calculation": ["The learned potential PET-OMat, finite-difference Hessian to precondition DFT's relaxation, 4 runs (10 atoms): 10 to 12 s each on 4 vCPUs (AMD EPYC), summing to 45 s.", "VASP, rev-vdW-DF2 relaxation in a fixed cell for the elastic constants, 4 runs (10 atoms, 2,400 k-points): from 3.3 min to 9.5 min (both of those: 3 steps) on 16 vCPUs, summing to 25 min.", "Together these used 6.8 vCPU-hours."]}}